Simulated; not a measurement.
{"formula": "Yb4Ge3O9F6", "space_group": "Cmcm", "property": "magnetic ground state among collinear orders", "method": {"name": "r²SCAN", "program": "dft", "known_error": "On compounds of Ce, Yb and the actinides in our tests, it told rightly whether a magnet has a net moment or is an antiferromagnet in 29 of 41, and gave moments to 30 of 43 that have no magnetic order. Its competing phases and elements may have used any of our builds. Put on one zero, their energies agreed within 0.13 meV per atom in nine of ten, but about one magnetic run in fifty ended in another state."}, "notes": ["The moments are spins alone, and a site's is that within a sphere whose radius is about 0.4 of its atom's shortest bond.", "A label such as Yb1 counts that element's sites, in the structure's order.", "The values with spin–orbit coupling rest on a further run, with no atom moved and the spins started along c. All the others leave it out.", "r²SCAN binds trivalent Yb too weakly, by about 0.6 eV for each Yb atom beyond its usual error, and divalent YbCl₂ by 0.4, in our tests against measurement. It also puts Yb's filled 4f levels too high, which narrows the gap of a compound of divalent Yb or closes it.", "Beside the open 4f shell of trivalent Ce, Eu or Yb, the gap in r²SCAN usually opens at the 4f levels, and was 4 to 8 times too narrow in our tests on five oxides.", "With spin–orbit coupling a gap in r²SCAN is usually too narrow, so it needn't be nearer the real one than the gap without."], "caution": "Some of these results are doubtful; see the notes after them.", "structure": {"cell": {"a": 14.775, "b": 10.664, "c": 7.008}, "sites": [["Yb", "8g", 0.1282, 0.2079, 0.25], ["Yb", "8g", 0.1454, 0.562, 0.25], ["Ge", "4a", 0, 0, 0], ["Ge", "8g", 0.1565, 0.8812, 0.25], ["O", "4c", 0, 0.0576, 0.25], ["O", "8g", 0.2109, 0.025, 0.25], ["O", "8g", 0.2203, 0.7451, 0.25], ["O", "16h", 0.0892, 0.1259, 0.5418], ["F", "4c", 0, 0.3054, 0.25], ["F", "4c", 0, 0.5919, 0.25], ["F", "16h", 0.1422, 0.3879, 0.0615]], "relaxed_in": "r²SCAN", "starting_structure": "a calculated one from the Materials Project"}, "values": {"magnetic_order": "ferromagnetic", "kind_of_order_is_decided_in_this_method": false, "net_moment_μB_per_formula_unit": 4.0, "magnetisation_T": 0.17, "site_moments_μB": {"Yb1": 0.95, "Yb2": 0.95}, "with_spin_orbit": {"sizes_of_spin_moments_μB": {"Yb": 0.88}, "net_spin_moment_μB_per_formula_unit": 3.67}, "without_it_on_the_same_k_points": {"sizes_of_spin_moments_μB": {"Yb": 0.95}, "net_spin_moment_μB_per_formula_unit": 4.0}}, "ground_state": {"method": "r²SCAN", "program": "dft", "energy_above_hull_meV_per_atom": 0}, "notes_on_the_results": {"notes": ["The lowest orders that were compared lie within 1 meV per magnetic atom of each other, so in this method the crystal would order only below about 10 K, if at all, unless other pairs of spins couple more strongly.", "The magnetic order is undecided, since the lowest states are too close to rank with confidence. One of them has opposed spins and no net moment, and the values are for another. The pairs that F bridges at over 140° are Yb–F–Yb at 4.30 Å (163°).", "This is the lowest state found from 60 collinear starts. The gap depends on the order: in r²SCAN and on the same k-points, another state, with opposed spins and no net moment, has a gap that is 0.10 eV wider.", "The ground state's band edges weren't searched for again with spin–orbit coupling, so its gap with that may be too wide."]}}